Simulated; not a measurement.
{"formula": "WCr4Ir", "space_group": "F-43m", "property": "plasma frequency and Fermi velocity", "method": {"name": "r²SCAN", "program": "The DFT code and BoltzTraP2 26.3.1", "known_error": "In our tests on 28 metals, its plasma frequencies missed the measured ones by 13% in the median and were mostly too high, most of all in the magnets Fe and FeSn, at 1.7 and 2.6 times the measured."}, "notes": ["BoltzTraP2 interpolated the bands from 1166 irreducible k-points. The sums over the Fermi surface are at 300 K, without spin–orbit coupling. The plasma frequency is Drude's, unscreened. All electrons are taken to have one mean free path λ, which isn't calculated. Correlations that make electrons heavier are left out.", "These are the figures of the magnetic order that is given, and can change much with that order.", "The remaining notes are on the crystal's structure and ground state.", "r²SCAN puts the magnetic metals Cr, Fe and Co too low in energy beside many of their compounds, so one that has been made can seem unstable, most of all where that element is among its competing phases."], "caution": "The crystal's structure or ground state is in some doubt; see the notes after the results.", "values": {"plasma_frequency_eV": 3.7, "rms_fermi_velocity_1e5_m_per_s": 2.56, "resistivity_times_mean_free_path_1e-16_ohm_m2": 10.2}, "structure": {"cell": {"a": 6.694}, "sites": [["W", "4a", 0, 0, 0], ["Cr", "16e", 0.6265, 0.6265, 0.6265], ["Ir", "4c", 0.25, 0.25, 0.25]], "relaxed_in": "r²SCAN", "starting_structure": "a calculated one from the Alexandria database"}, "ground_state": {"method": "r²SCAN", "program": "dft", "energy_above_hull_meV_per_atom": 259, "magnetic_order": "antiferromagnetic", "kind_of_order_is_decided_in_this_method": false}, "notes_on_the_results": {"notes": ["On their own k-mesh, these sums have 1.00 states per eV and atom at the Fermi level.", "The remaining notes are on the crystal's structure and ground state.", "The magnetic order is undecided, since the lowest states are too close to rank with confidence. DFT often gives a metal weak moments that the real one lacks, so this one's may not be real.", "In its magnetic order, a distortion strains the crystal by up to 0.3%, which is averaged out in the structure that is given."]}, "run_times": {"this_property": ["r²SCAN single point with band energies, 6 runs (6 atoms, 1,152 k-points, spin-polarised): from 14 s (bands at 171 k-points) to 28 s (bands at 428 k-points) on 16 vCPUs (AMD EPYC), summing to 2.2 min.", "BoltzTraP2, band interpolation and Boltzmann transport, 3 runs (6 atoms, 10 bands): from 10 s (171 irreducible k-points) to 14 s (1,166 irreducible k-points) on 4 vCPUs (AMD EPYC), summing to 34 s.", "Together these used 37 vCPU-minutes."]}}